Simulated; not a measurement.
{"formula": "LiInS2", "space_group": "Pna2_1", "property": "band gap's change with temperature", "method": {"name": "the non-adiabatic theory of Allen, Heine and Cardona, with r²SCAN's electrons and harmonic phonons from displaced atoms in a supercell, and a learned potential's thermal expansion", "program": "VASP 6.6.1, with our DFT code for the Born charges, the electronic permittivity and the expansion's effect on the gap; UPET 0.3.1 for the learned potentials; phonopy 4.13.0 to test the phonons; and our own scripts for the force constants, the longest polar waves, Fröhlich's estimate and the expansion", "known_error": "In our tests on tetrahedral group IV, III–V and II–VI semiconductors, 12 slopes near 300 K were typically 12% off measurement, mostly too gentle, and 15 zero-point shifts 40% off (most against the values in Miglio et al., arXiv:2011.12765), mostly too large in size, but other crystals may err far more: in LiH the method missed nearly all of the gap's measured fall from 0 to 300 K."}, "notes": ["Each shift, and each change of the cell, is from the static crystal, whose atoms are at rest. A band edge's shift is positive upward in energy. The edges' wave vectors are the ground state's, and a real or warm crystal may order its valleys otherwise. Excitons, spin–orbit coupling and the phonons' anharmonicity are left out.", "The thermal expansion is by the quasi-harmonic approximation to first order, in the learned potential PET-OMAD, on a structure that the potential relaxed and DFT didn't. Its strains are put on the cell that is given, and DFT gives their effect on the gap.", "Such potentials' expansions are typically 10 to 20% off measurement, and sometimes far more, and they often err on which axis expands more.", "The phonons were calculated in one supercell, of 64 atoms and with one wave vector for its electrons, and interpolated to a mesh of 12×10×12, with a correction for longer polar waves.", "A broadening of the levels by 20 meV leaves the polar phonons' part of the slope unsure by about 20%, and usually too steep.", "The interpolation has the atoms' dipoles but not their quadrupoles, which overstates the piezoelectric coupling to sound, and can steepen the gap's fall by a few hundredths of a meV/K.", "Fröhlich's binding, αħω, is what the field of the polar phonons alone would give a carrier at its band edge, and is only for comparison. Its mass is the square of the mean of √m over directions and over the edge's bands, a polar phonon's energy from the edge.", "The gap at 300 K is the ground state's gap plus the shift, so it has that gap's error.", "The remaining notes are on the crystal's structure and ground state.", "The gap in r²SCAN is typically 20 to 30% too narrow, by our tests."], "values": {"slope_at_300_K_meV_per_K": -0.9, "zero_point_shift_meV": -191, "shift_at_300_K_meV": -373, "change_from_0_to_300_K_meV": -182, "band_gap_at_300_K_in_r²SCAN_eV": 2.39, "by_vibrations_at_a_fixed_lattice": {"slope_at_300_K_meV_per_K": -0.78, "zero_point_shift_meV": -169, "shift_at_300_K_meV": -331}, "by_thermal_expansion": {"slope_at_300_K_meV_per_K": -0.12, "zero_point_shift_meV": -21, "shift_at_300_K_meV": -42}, "valence_edge_at_a_fixed_lattice": {"at": "Γ", "slope_at_300_K_meV_per_K": 0.36, "zero_point_shift_meV": 91, "shift_at_300_K_meV": 166}, "conduction_edge_at_a_fixed_lattice": {"at": "Γ", "slope_at_300_K_meV_per_K": -0.41, "zero_point_shift_meV": -78, "shift_at_300_K_meV": -165}, "frohlich_coupling": {"hole": 1.8, "electron": 0.92}, "frohlich_binding_meV": {"hole": 77, "electron": 38}, "frohlich_mass_m_e": {"hole": 1.4, "electron": 0.34}, "mean_electronic_permittivity": 4.6, "mean_static_permittivity": 7.5, "mean_polar_phonon_meV": 42, "mean_phonon_meV": 29, "rms_displacement_along_one_axis_pm": {"Li": {"0 K": 9.2, "300 K": 14.4}, "S": {"0 K": 5.5, "300 K": 11.3}, "In": {"0 K": 4.2, "300 K": 11.2}}, "volume_change_in_a_learned_potential_percent": {"0 K": 1.01, "300 K": 1.39}, "axes_change_at_300_K_in_a_learned_potential_percent": {"a": 0.66, "b": 0.66, "c": 0.05}}, "measured": ["The measured band gap is 3.72 eV, a direct gap, at 80 K, on a single crystal, taken here to be of the form with space group Pna2_1 (Fossier et al., arXiv:physics/0307082, 2003).", "A measured gap includes the effects of vibrations and of spin–orbit coupling, which usually narrow it, and an optical one is lower again by the exciton's binding. Where the gap is indirect, a value that isn't said to be direct or indirect may be the lowest direct gap.", "Measured: band gap 3.56 eV (298 K).", "Measured: band gap 3.57 eV (orthorhombic)."], "structure": {"cell": {"a": 6.934, "b": 8.095, "c": 6.527}, "sites": [["Li", "4a", 0.0852, 0.1242, 0], ["In", "4a", 0.0812, 0.6256, 0.0019], ["S", "4a", 0.081, 0.6279, 0.3818], ["S", "4a", 0.083, 0.1231, 0.3751]], "relaxed_in": "r²SCAN", "starting_structure": "a measured one from the Crystallography Open Database"}, "ground_state": {"method": "r²SCAN", "program": "our DFT code", "energy_above_hull_meV_per_atom": 0, "band_gap_eV": 2.76, "magnetic_order": "none"}, "notes_on_the_results": {"notes": ["A second learned potential, PET-MAD, gives its own expansion, likewise of a structure that it relaxed, which moves the gap by −20 meV at 0 K and −35 meV at 300 K, with a slope of −0.101 meV/K.", "Halving that mesh moves the shifts at 0 and 300 K by 16 and 3 meV, and the slope by 0.09 meV/K.", "In VASP's runs for the vibrations, the gap between the wave vectors of the ground state's edges is 2.78 eV before any shift."]}, "run_times": {"this_property": ["Our DFT code, r²SCAN single point, 8 runs (16 atoms): from 13 s to 38 s (both of those: 120 k-points) on 4 vCPUs, summing to 2.7 min.", "Our DFT code, r²SCAN DFPT permittivity and Born charges with their ground state (16 atoms, 48 k-points, further k-points of its own for the field's response): 1.8 min on 4 vCPUs (Intel Xeon 6975P-C).", "The learned potential PET-OMAD, relaxation, and quasi-harmonic phonons in supercells (16-atom unit cell): 3.9 min on 4 vCPUs (AMD EPYC).", "Our DFT code, r²SCAN single point with band energies, 6 runs (16 atoms, 36 k-points, bands at 46 k-points): 8 to 11 s each on 16 vCPUs (AMD EPYC), summing to 56 s.", "Our DFT code, r²SCAN single point with band energies (16 atoms, 36 k-points, bands at 30 k-points): 35 s on 4 vCPUs (Intel Xeon).", "The learned potential PET-MAD, relaxation, and quasi-harmonic phonons in supercells (16-atom unit cell): 5.5 min on 4 vCPUs (AMD EPYC)."]}}